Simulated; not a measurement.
{"formula": "Gd2Hf2O7", "space_group": "Fd-3m", "property": "lattice thermal conductivity", "of": {"temperature_K": 600}, "method": {"name": "the phonons' Boltzmann equation with three-phonon, four-phonon and isotope scattering but none by spins, and wave-like tunnelling between branches, on forces from r²SCAN", "program": "The DFT code, phono3py 4.13 and FourPhonon 1.3, with our own scripts for the force constants", "known_error": "In our tests near 300 K, some in PBEsol, crystals that were too anharmonic for this method or had imaginary modes came out at 0.3 to 4 times the measured value."}, "notes": ["The crystal is taken as perfectly ordered, and any mixing of its elements on one kind of site, as in a solid solution, would usually lower the conductivity, and greatly if their masses differ widely.", "Wavevectors q are in the reciprocal axes of the conventional cell.", "The values leave out spin–orbit coupling.", "The remaining notes are on the crystal's structure and ground state.", "The gap in r²SCAN is typically 20 to 30% too narrow, by our tests.", "r²SCAN can choose the wrong magnetic order, or give one to a crystal that really has none."], "caution": "Some of these results are doubtful; see the notes after them.", "structure": {"origin_choice": 2, "cell": {"a": 10.536}, "sites": [["Gd", "16c", 0, 0, 0], ["Hf", "16d", 0.5, 0.5, 0.5], ["O", "8a", 0.125, 0.125, 0.125], ["O", "48f", 0.4139, 0.125, 0.125]], "relaxed_in": "r²SCAN", "starting_structure": "a calculated one from the Materials Project"}, "values": {"conductivity_W_per_m_K": null}, "ground_state": {"method": "r²SCAN", "program": "dft", "energy_above_hull_meV_per_atom": 0, "magnetic_order": "antiferromagnetic"}, "notes_on_the_results": {"notes": ["The conductivity isn't settled, since at 600 K the calculated widths of its phonons are on average 23.3% of their frequencies, counting none as over 100%, and we trust this perturbation theory only up to 8%. The fitted force constants give no imaginary phonon.", "The solution itself came to 1.14 W/(m K), as a mean over directions. That and the figures below may be far off, and count as no values. In our tests, crystals that were too anharmonic mostly came out at 0.4 to 0.9 times their measured conductivities, but CuI at 4 times. The force constants were fitted to the forces in 32 randomly displaced supercells, with Born charges found by perturbation theory with PBEsol, on the crystal as relaxed in that.", "The forces are those of the antiferromagnetic state that was calculated, at 0 K. Its spins then have less symmetry than the crystal, so the fit averages the force constants over their domains, and misses the harmonic forces by 1.3%. Heat that the spins carry is left out, and so is their scattering of phonons. That scattering would lower the lattice's part, above all where the spins are disordered. In our test at 300 K, MnF₂, MnO and MnTe, and NiO and Fe₂O₃ with a U, came out at 0.7 to 1.4 times their measured conductivities, but Cr₂O₃ at 3.4 times.", "The heat capacity is 2.92 MJ/(m³ K). In displacements as large as classical thermal motion's, the cubic forces are 20% of the harmonic ones. The strongest bonds set that figure, which says little of a loosely held atom. Over all the modes, most of which carry little heat, the phonons' widths are on average 23.3% of their frequencies. Four-phonon collisions make 26% of the scattering of those that carry the heat.", "Half of the heat is carried by phonons below 53 cm⁻¹, and nine tenths below 351, in a spectrum that reaches 793 and whose widest gap runs from 448 to 501. Half is carried by free paths of over 7.9 nm, in modes that hold 0.17% of the heat capacity. Half is carried by phonons that are faster than 2.9 km/s, and half by those that live longer than 2.8 ps. These medians follow whichever modes still carry the heat, so more scattering can raise them.", "By frequency, in steps of 100 cm⁻¹ from zero, the shares of the heat are 65, 14, 6, 7, 1, 1 and 1%, with 4% above 700. By branch, counted from the lowest at each wavevector, the first 6 carry 15, 15, 1, 1, 1 and 28%, and the other 60 together 39%.", "These are the 8 modes with the largest shares of the heat on this mesh of 343 wavevectors, each with its number of equivalent wavevectors, its frequency, speed and lifetime, and their joint share: branch 6 at q = (1/7, 1/7, 1/7), ×8, 46 cm⁻¹, 5.7 km/s, 3.3 ps, 16.3%; branch 1 at q = (1/7, 1/7, 1/7), ×8, 26 cm⁻¹, 3.0 km/s, 8.8 ps, 11.7%; branch 2 at q = (1/7, 1/7, 1/7), ×8, 26 cm⁻¹, 3.0 km/s, 8.8 ps, 11.7%; branch 6 at q = (2/7, 0, 0), ×6, 53 cm⁻¹, 5.5 km/s, 2.9 ps, 9.3%; branch 1 at q = (2/7, 0, 0), ×6, 29 cm⁻¹, 2.9 km/s, 2.8 ps, 2.4%; branch 2 at q = (2/7, 0, 0), ×6, 29 cm⁻¹, 2.9 km/s, 2.8 ps, 2.4%; branch 6 at q = (2/7, 2/7, 0), ×12, 73 cm⁻¹, 5.2 km/s, 0.48 ps, 2.2%; branch 2 at q = (3/7, 1/7, 1/7), ×24, 44 cm⁻¹, 1.9 km/s, 0.68 ps, 0.8%. The modes nearest Γ also stand for the longer waves that the mesh misses, so their shares, and those of the lowest frequencies, depend on the mesh. The four-phonon rates are sampled at random, so the lifetime and share of a mode that is scattered mostly that way can be far off.", "It would be 15% higher without four-phonon scattering, the same with one isotope of each element, and the same by relaxation times. Tunnelling between modes gives 65% of it, or 0.74 W/(m K), which is left out of the shares of the heat above. Our own correction for the longest sound waves, which phono3py's mesh samples poorly, gives 7% of the conductivity. In grains of 100 nm, whose walls scatter every phonon, it is 1.09 W/(m K), or 96% as much. Of the heat in those grains, tunnelling aside, half is carried below 53 cm⁻¹ and nine tenths below 380, and the lowest three branches carry 28%. Tunnelling isn't calculated again for the mean values without four-phonon scattering, with one isotope of each element and in grains, but is held at 0.74 W/(m K).", "By the fitted force constants, the lowest optical mode at Γ is 37 cm⁻¹, with 99% of its kinetic energy on Gd; and the lowest mode of the waves that double the cell, at L, is 38 cm⁻¹, moving the atoms mostly across the wavevector, with 100% of its kinetic energy on Gd. Under 40 cm⁻¹ the fit can be off by tens of cm⁻¹, and can hide a weak instability.", "At 600 K its phonons are strongly damped. Heat then also shifts their frequencies, which is left out, and can change the value by a third or more.", "A separate calculation of its harmonic spectrum, by frozen waves, found no imaginary mode at its own wavevectors."]}, "run_times": {"this_property": ["Drawing of randomly displaced supercells: 2 s on 4 vCPUs (AMD EPYC).", "r²SCAN single point, 36 runs (spin-polarised): from 16 s (88 atoms, 2 k-points) to 91 s (110 atoms, 6 k-points) on 16 vCPUs (AMD EPYC), summing to 20 min.", "PBEsol single point (22 atoms, 3×3×3 k-mesh, spin-polarised): 11 s on 4 vCPUs (Intel Xeon 6975P-C).", "PBEsol single point (22 atoms, 5×5×5 k-mesh, spin-polarised): 9 s on 16 vCPUs (AMD EPYC).", "PBEsol relaxation (22 atoms, 3×3×3 k-mesh, spin-polarised, 6 steps): 29 s on 4 vCPUs (Intel Xeon 6975P-C).", "PBEsol single point with band energies, 2 runs (22 atoms, 5×5×5 k-mesh, spin-polarised): 40 s (bands at 4 k-points) and 65 s (bands at 55 k-points) on 4 vCPUs (Intel Xeon 6975P-C).", "PBEsol DFPT permittivity and Born charges with their ground state (22 atoms, 75 k-points, spin-polarised): 7.3 min on 16 vCPUs (AMD EPYC).", "phono3py and FourPhonon, phonon Boltzmann transport with three-phonon scattering and randomly sampled four-phonon processes, after a fit of force constants to given forces (22 atoms, 343 three-phonon q-points): 87 s on 16 vCPUs (AMD EPYC).", "Together these used 8.0 vCPU-hours."]}}